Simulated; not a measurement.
{"formula": "NaBa4B10O18ClF2", "space_group": "P2_1/c", "property": "spin–orbit splittings at the band edges", "method": {"name": "r²SCAN with spin–orbit coupling", "program": "dft", "known_error": "In our tests on 11 semiconductors with no atom heavier than tellurium, r²SCAN's split-off energies were typically 5% under the measured ones (in Carrier and Wei, arXiv:cond-mat/0403409), while its gaps are usually too narrow, and its spin splittings have had only one test against measurement (Sakano et al., arXiv:1205.3005)."}, "notes": ["The bands, and so the gap, were made self-consistent with spin–orbit coupling, with no atom moved.", "The crystal has an inversion, which with time reversal keeps every level twofold, so no band's spins are split.", "The remaining notes are on the crystal's structure and ground state.", "The gap in r²SCAN is typically 20 to 30% too narrow, by our tests."], "values": {"r²SCAN_gap_without_the_coupling_eV": 5.71, "r²SCAN_gap_with_the_coupling_eV": 5.71, "valence_top_at": "Γ", "conduction_bottom_at": "Γ", "valence_spin_splitting_meV": 0, "valence_spin_splitting_coefficient_α_eV_Å": 0, "conduction_spin_splitting_meV": 0, "conduction_spin_splitting_coefficient_α_eV_Å": 0}, "structure": {"cell": {"a": 6.74, "b": 11.453, "c": 13.118, "beta": 118.99}, "sites": [["Na", "2a", 0, 0, 0], ["Ba", "4e", 0.3023, 0.0319, 0.8034], ["Ba", "4e", 0.3595, 0.2049, 0.5309], ["B", "4e", 0.053, 0.2012, 0.1947], ["B", "4e", 0.1607, 0.7188, 0.6993], ["B", "4e", 0.2172, 0.7274, 0.5263], ["B", "4e", 0.2556, 0.0088, 0.2562], ["B", "4e", 0.4821, 0.191, 0.2877], ["O", "4e", 0.0404, 0.2487, 0.2943], ["O", "4e", 0.0549, 0.0678, 0.196], ["O", "4e", 0.0775, 0.6996, 0.5709], ["O", "4e", 0.1531, 0.7327, 0.4117], ["O", "4e", 0.2644, 0.24, 0.1989], ["O", "4e", 0.2698, 0.6091, 0.764], ["O", "4e", 0.3429, 0.695, 0.2472], ["O", "4e", 0.4455, 0.7432, 0.6023], ["O", "4e", 0.4566, 0.0672, 0.3111], ["Cl", "2c", 0, 0, 0.5], ["F", "4e", 0.3392, 0.0596, 0.0224]], "relaxed_in": "r²SCAN", "starting_structure": "a measured one from the Crystallography Open Database"}, "ground_state": {"method": "r²SCAN", "program": "dft", "energy_above_hull_meV_per_atom": 0, "magnetic_order": "none"}, "notes_on_the_results": {"notes": ["Without the coupling, neither edge is a threefold level that lies clear of the other bands, so no split-off energy is given."]}, "run_times": {"this_property": ["r²SCAN+SOC single point with band energies (72 atoms, 12 k-points, with a search for the band edges over many further k-points): 84 s on 16 vCPUs (AMD EPYC)."]}}